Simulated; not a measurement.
{"formula": "Mg2AuGe", "space_group": "Pmmn", "property": "orbital make-up of the electronic states", "method": {"name": "r²SCAN, with Löwdin's projections of the states", "program": "our DFT code", "known_error": "In our tests on 61 crystals, our DFT code and VASP agreed within 0.05 eV on a centre and 1 point on a share nine times in ten, but another choice of orbitals often changes a share by 10 to 60% of itself, and typically moves a centre by 0.1 eV, or by 0.3 for an early metal's d and 0.7 for a metal's p."}, "notes": ["Our DFT code projects the states on free atoms' orbitals, made orthogonal by Löwdin's method, and our own script averages over energy, so counts and shares are approximate.", "A shell's centre is the mean energy of the middle 80% of its filled states, over all its element's atoms, and its marks are the means around their 10% and 90% points. Its count includes its share of the bonds, so a formally empty shell has one too.", "Energies are from the Fermi level, and states are counted down to −12 eV, or −17 for Ge 4s and Ge 4p. A shell may have gaps between its marks, so its centre is a mean and needn't be a level. Weight in a distant band can pull a mark far out, and the centre too.", "Densities of states are of both spins, and are converged to about 5%, except beside narrow peaks and in dips. Those at the Fermi level are averaged over about 0.1 eV, so beside a steep edge they take in its tail.", "These states are calculated without spin–orbit coupling, which would split Au 5d."], "caution": "Some of these results are doubtful; see the notes after them.", "values": {"filled_shells": {"Au 5d": {"electrons_per_atom": 9.8, "centre_eV": -5.21, "lower_mark_eV": -5.9, "upper_mark_eV": -4.1}, "Ge 4s": {"electrons_per_atom": 1.8, "centre_eV": -8.64, "lower_mark_eV": -10.3, "upper_mark_eV": -3.3}, "Ge 4p": {"electrons_per_atom": 3.9, "centre_eV": -3.22, "lower_mark_eV": -6.3, "upper_mark_eV": -0.8}}, "states_at_the_fermi_level_per_eV_per_atom": 0.25, "mean_states_per_eV_per_atom_in_ranges_from_the_fermi_level": {"−1.5 to 0 eV": 0.3, "−0.3 to 0 eV": 0.22, "0 to 0.3 eV": 0.28, "0 to 1.5 eV": 0.27}, "shares_at_the_fermi_level_percent": {"Ge 4p": 33, "Ge 4s": 6, "Au 5d": 5, "the rest": 57}, "states_at_the_fermi_level_per_eV_per_atom_of_its_element": {"Au 5d": 0.046, "Ge 4s": 0.054, "Ge 4p": 0.33}}, "structure": {"origin_choice": 2, "cell": {"a": 4.691, "b": 6.426, "c": 4.776}, "sites": [["Mg", "4e", 0.25, 0.5006, 0.2128], ["Au", "2a", 0.25, 0.25, 0.7035], ["Ge", "2b", 0.25, 0.75, 0.7064]], "relaxed_in": "r²SCAN", "starting_structure": "a calculated one from the Alexandria database"}, "ground_state": {"method": "r²SCAN", "program": "our DFT code", "energy_above_hull_meV_per_atom": 117, "magnetic_order": "none"}, "notes_on_the_results": {"notes": ["Within 1.5 eV of the Fermi level the density of states, per eV and atom and averaged over about 0.1 eV, is highest (0.36) at −1.35 eV. Within 1.5 eV of the Fermi level it is lowest (0.22) at +0.75 eV.", "The rest of the states lies in shells that aren't named, such as most elements' outer s, or in no orbital, as between the atoms. At the Fermi level it is so large that the named shells are a poor description. Most metals' empty p shells aren't projected on, so their neighbours' counts and shares take in part of that weight."]}, "run_times": {"this_property": ["Our DFT code, r²SCAN single point with density of states (8 atoms, 384 k-points, 1,960-point k-mesh for the density of states): 13 s on 16 vCPUs (AMD EPYC)."]}}